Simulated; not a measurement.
{"material": "GaN with Be on 4.17% of the cation sites and Ge on 4.17% of the cation sites, stress-free", "series": ["GaN with 2 Be on cation sites and 2 X on cation sites, in a cell of 48 formula units, stress-free: the element X changes", "GaN with 2 X on cation sites and 2 Ge on cation sites, in a cell of 48 formula units, stress-free: the element X changes", "GaN with n Be on cation sites and n Ge on cation sites, in a cell of 48 formula units, stress-free: the number n changes"], "method": "Plane-wave PAW DFT in our DFT code, with static nuclei, in a neutral periodic cell of 48 formula units, Ga44Be2Ge2N48. Structures were searched with the learned potential PET-MAD, which also proposed the steps, and relaxed on r²SCAN+rVV10's forces at the k-point (¼, ¼, ¼). Values in r²SCAN, PBEsol and LDA are each relaxed again in that functional, on its own lattice, and HSE06's are single points on the r²SCAN+rVV10 structures. Energies, gaps and charges are taken on four k-points that include Γ, after a search for lower electronic states, which also tries spin in the main method, and in the others if the gap is narrow. A gap is between the last filled and the first empty level there, a defect's included. The smooth cutoff is centred at 570 eV, or 510 eV in HSE06. The cell's size and c/a are free, and it keeps its hexagonal shape. The cations are in one fixed quasi-random arrangement. Coordinations are Hoppe's effective ones, with their weighted bond lengths. The dopants' and vacancies' sites aren't searched again in the reversed state, so it can differ in energy. Uniform reversal is a climbing elastic band on which the columns of atoms along c are held in step. The atoms are otherwise free. A barrier is its top over the starting state. That top wasn't tested for a second unstable direction, so a lower way may lie beside it. The polarisation is half the charge that a reversal moves along c, by Berry phases. Those phases, and the images' and the reversed state's energies, are at (¼, ¼, ¼). The steepest slope is the field along c at which the band's own path would run downhill throughout. Nothing is relaxed in a field, so it only estimates the intrinsic coercive field. Real films switch by nuclei and moving walls, at lower fields. The free path holds no atoms, and its barrier depends on the cell's size. It was searched with PET-MAD, on which its way between the saddles rests. The other methods have only the saddle that is highest in the main one.", "known_errors": ["The checks against measurements give mean differences, for r²SCAN+rVV10 unless another method is named. Our marks were set beforehand. A value's is in brackets, and changes between compositions or stresses have to be within 50% of their size, with 80% going the right way.", "The polarisation, against the remanent one of AlScN, AlBN, AlYN, AlGdN, GaScN and ZnMgO films: 7% off on 15 values (mark 10%); the changes are 37% off; 6 of 6 go the right way. This met our marks.", "The steepest slope of a uniform reversal's energy against its polarisation, in stress-free cells, against alloy films' coercive fields: 4.0 times as large on 9 values (mark 50%). This missed our marks. In clamped AlScN it's 6 times. Films switch by nuclei and moving walls.", "That slope's relative changes, against those of coercive fields: the changes are 39% off; 12 of 14 go the right way. This met our marks.", "Barriers have no measured values. Other dopants weren't checked, nor the effects of vacancies.", "VASP's r²SCAN+rVV10 differs by 1% on 6 barriers (of 228 meV per formula unit on average).", "In undoped crystals, on 24 barriers (of 409 meV per formula unit on average), the differences from the RPA are 3% for r²SCAN+rVV10, 4% for r²SCAN, 8% for PBEsol, 4% for LDA and 2% for HSE06.", "The free path is searched twice, the second time harder, and the lower sound one is kept. ", "Our DFT code warns that the Berry phases' mesh is coarse, but 2×2×4 k-points changed 7 polarisations by 0.2% at most.", "Another quasi-random arrangement of the dopants changed 12 uniform barriers by 4% on average, and 19 meV per formula unit at most."], "starting_state": {"r²SCAN+rVV10": {"a_A": 3.161, "c_A": 5.148, "c_over_a": 1.629, "mean_u": 0.3767, "least_and_most_buckling_of_a_column_A": [0.61, 0.71], "volume_per_cation_site_A3": 22.27, "by_element": {"Ga": {"coordination": 4.0, "bond_A": 1.941, "bader_charge_e": 1.67}, "Be": {"coordination": 4.0, "bond_A": 1.815, "bader_charge_e": 1.73}, "Ge": {"coordination": 4.0, "bond_A": 1.877, "bader_charge_e": 2.07}, "N": {"coordination": 4.0, "bond_A": 1.932, "bader_charge_e": -1.69}}}, "gap_eV": {"r²SCAN+rVV10": 2.34, "HSE06": 3.23}}, "uniform_reversal": {"by the layered hexagonal structure": {"motion": "Each buckled layer flattens, and buckles the other way.", "barrier_meV_per_formula_unit": {"r²SCAN+rVV10": 479.9, "r²SCAN": 483.9, "PBEsol": 457.0, "LDA": 475.4, "HSE06": 478.7}, "polarisation_uC_per_cm2": {"r²SCAN+rVV10": 135.5, "r²SCAN": 134.8, "PBEsol": 135.1, "LDA": 137.9}, "steepest_slope_as_a_field_there_and_back_MV_per_cm": {"r²SCAN+rVV10": [38.0, 38.1], "r²SCAN": [37.5, 37.0], "PBEsol": [36.7, 36.7], "LDA": [38.6, 38.5]}, "reversed_state's_energy_meV_per_formula_unit": {"r²SCAN+rVV10": -0.7, "r²SCAN": -0.6, "PBEsol": -0.6, "LDA": -0.7}, "r²SCAN+rVV10": {"anions'_mean_travel_against_the_cations_A": 1.269, "effective_charge_of_an_anion_over_that_travel_e": -2.97, "images": {"charge_switched_uC_per_cm2": [0.0, 6.1, 16.4, 33.0, 59.1, 94.1, 134.8, 175.9, 211.3, 237.6, 254.4, 264.8, 271.0], "energy_meV_per_formula_unit": [0.0, 20.8, 75.4, 160.2, 290.1, 423.3, 480.7, 423.0, 290.1, 161.2, 75.4, 20.5, -0.7], "largest_force_left_eV_per_A": 0.06}}, "top": {"r²SCAN+rVV10": {"a_A": 3.275, "c_A": 4.735, "c_over_a": 1.446, "mean_u": 0.4996, "least_and_most_buckling_of_a_column_A": [0.0, 0.01], "volume_per_cation_site_A3": 21.99, "by_element": {"Ga": {"coordination": 3.5, "bond_A": 1.928, "bader_charge_e": 1.71}, "Be": {"coordination": 3.0, "bond_A": 1.73, "bader_charge_e": 1.74}, "Ge": {"coordination": 3.6, "bond_A": 1.877, "bader_charge_e": 2.11}, "N": {"coordination": 3.4, "bond_A": 1.912, "bader_charge_e": -1.72}}}, "gap_eV": {"r²SCAN+rVV10": 1.88, "HSE06": 2.72}}}}, "lowest_free_path_found": {"search": "PET-MAD relaxed 10 paths, towards 1 reversed state. The one that was kept, by its r²SCAN+rVV10 top, began as the route by the layered hexagonal structure, taken by single columns. It has 22 high summits in PET-MAD, of which r²SCAN+rVV10 refined 1.", "barrier_meV_per_formula_unit": {"r²SCAN+rVV10": 118.7, "r²SCAN": 112.7, "PBEsol": 110.7, "LDA": 118.3, "HSE06": 109.6}, "r²SCAN+rVV10": {"barrier_eV_per_cell": 5.7, "barrier_over_the_lowest_uniform_one": 0.25, "columns_at_the_top": {"under a fifth of the way": 7, "on their way": 1, "over four fifths of the way": 16}}, "top": {"r²SCAN+rVV10": {"a_A": 3.173, "c_A": 5.235, "c_over_a": 1.65, "mean_u": 0.5453, "least_and_most_buckling_of_a_column_A": [-0.69, 0.73], "volume_per_cation_site_A3": 22.82, "by_element": {"Ga": {"coordination": 3.9, "bond_A": 1.939, "bader_charge_e": 1.67}, "Be": {"coordination": 3.9, "bond_A": 1.809, "bader_charge_e": 1.74}, "Ge": {"coordination": 3.8, "bond_A": 1.881, "bader_charge_e": 2.06}, "N": {"coordination": 3.9, "bond_A": 1.93, "bader_charge_e": -1.69}}}, "gap_eV": {"r²SCAN+rVV10": 2.27, "HSE06": 3.16}}}, "changes": {"from": "GaN, stress-free", "the barrier to uniform reversal by the layered hexagonal structure, in meV per formula unit": {"r²SCAN+rVV10": -10.3, "r²SCAN": -11.5, "PBEsol": -11.1, "LDA": -11.6, "HSE06": -11.0, "methods_agree_on_the_sign": "yes"}, "the barrier on the lowest free path found, in meV per formula unit": {"r²SCAN+rVV10": -7.5, "r²SCAN": -7.3, "PBEsol": -7.8, "LDA": -8.3, "HSE06": -6.8, "methods_agree_on_the_sign": "yes"}, "the polarisation that reverses by the layered hexagonal structure, in μC/cm²": {"r²SCAN+rVV10": 1.3, "r²SCAN": 1.3, "PBEsol": 1.4, "LDA": 1.3, "methods_agree_on_the_sign": "yes"}}, "r²SCAN+rVV10_structure_at_the_top_by_the_layered_hexagonal_structure": {"cell_A": [[9.825, 0.0, 0.0], [0.0, 11.345, 0.0], [0.0, 0.0, 9.471]], "fractional_positions": {"Ga": "0.0009 0.9989 0.9692; 0.1680 0.2483 0.9674; 0.9995 0.1670 0.2225; 0.1668 0.4154 0.2173; 0.0053 0.9991 0.4694; 0.1721 0.2446 0.4713; 0.0002 0.1658 0.7162; 0.1711 0.4151 0.7208; 0.9994 0.5003 0.9655; 0.1660 0.7518 0.9675; 0.0006 0.6661 0.2211; 0.1701 0.9188 0.2265; 0.0017 0.5003 0.4727; 0.1697 0.7542 0.4704; 0.0016 0.6671 0.7173; 0.1716 0.9192 0.7118; 0.3337 0.0006 0.9687; 0.4986 0.2524 0.9639; 0.3352 0.1637 0.2246; 0.4990 0.4166 0.2188; 0.4953 0.2484 0.4743; 0.3375 0.1676 0.7149; 0.3359 0.4982 0.9626; 0.5009 0.7517 0.9633; 0.3329 0.6655 0.2166; 0.4976 0.9184 0.2263; 0.4975 0.7543 0.4747; 0.3348 0.6624 0.7211; 0.4969 0.9198 0.7126; 0.6654 0.0003 0.9676; 0.8329 0.2491 0.9668; 0.6651 0.1675 0.2219; 0.8326 0.4180 0.2196; 0.6608 0.0007 0.4710; 0.8331 0.2503 0.4717; 0.6622 0.1716 0.7165; 0.8305 0.4166 0.7188; 0.6636 0.4984 0.9576; 0.8329 0.7511 0.9642; 0.8319 0.9173 0.2242; 0.6623 0.4984 0.4813; 0.8332 0.7501 0.4746; 0.6638 0.6624 0.7177; 0.8316 0.9184 0.7145", "Be": "0.3338 0.0003 0.4703; 0.4990 0.4146 0.7202", "Ge": "0.3362 0.4983 0.4759; 0.6663 0.6655 0.2214", "N": "0.9998 0.9986 0.2255; 0.1680 0.2497 0.2238; 0.9999 0.1678 0.4665; 0.1726 0.4169 0.4742; 0.0007 0.9987 0.7128; 0.1669 0.2487 0.7146; 0.0005 0.1660 0.9719; 0.1678 0.4174 0.9635; 0.0006 0.4990 0.2214; 0.1679 0.7507 0.2234; 0.0012 0.6684 0.4671; 0.1818 0.9229 0.4702; 0.0013 0.5001 0.7166; 0.1689 0.7495 0.7144; 0.9998 0.6669 0.9711; 0.1643 0.9154 0.9678; 0.3338 0.9995 0.1969; 0.4997 0.2490 0.2233; 0.3347 0.1520 0.4719; 0.4958 0.4174 0.4482; 0.3348 0.0021 0.7414; 0.4990 0.2650 0.7150; 0.3342 0.1700 0.9672; 0.4994 0.4181 0.9881; 0.3299 0.5011 0.2331; 0.5031 0.7474 0.2228; 0.3342 0.6615 0.4727; 0.4854 0.9222 0.4676; 0.3470 0.4929 0.7051; 0.5011 0.7503 0.7151; 0.3336 0.6652 0.9646; 0.5029 0.9148 0.9710; 0.6661 0.0004 0.2254; 0.8319 0.2517 0.2171; 0.6658 0.1688 0.4728; 0.8324 0.4181 0.4739; 0.6646 0.0022 0.7129; 0.8340 0.2497 0.7211; 0.6648 0.1670 0.9654; 0.8321 0.4175 0.9643; 0.6683 0.5047 0.2217; 0.8288 0.7480 0.2185; 0.6649 0.6670 0.4569; 0.8326 0.9165 0.4707; 0.6529 0.4944 0.7174; 0.8303 0.7476 0.7199; 0.6661 0.6655 0.9819; 0.8327 0.9175 0.9678"}}, "run_times": ["one route's r²SCAN+rVV10 relaxations and elastic bands in our DFT code, with starts and steps from PET-MAD (96 atoms): 881 s on 4 vCPUs (AMD EPYC).", "a search for paths with PET-MAD, and its r²SCAN+rVV10 saddles in our DFT code (96 atoms): 2,610 s on 8 vCPUs (AMD EPYC).", "a search for paths with PET-MAD, and its r²SCAN+rVV10 saddles in our DFT code (96 atoms): 4,403 s on 16 vCPUs (Intel Xeon 6975P-C).", "r²SCAN+rVV10 single points in our DFT code, with a search for lower electronic states and Bader charges (96 atoms): 398 s on 8 vCPUs (AMD EPYC).", "the phases, bands and saddle relaxed again in r²SCAN, in our DFT code, with steps from PET-MAD (96 atoms): 806 s on 8 vCPUs (AMD EPYC 9755).", "r²SCAN single points in our DFT code, with a search for lower electronic states (96 atoms): 210 s on 8 vCPUs (AMD EPYC 9755).", "the phases, bands and saddle relaxed again in PBEsol, in our DFT code, with steps from PET-MAD (96 atoms): 423 s on 8 vCPUs (AMD EPYC 9755).", "PBEsol single points in our DFT code, with a search for lower electronic states (96 atoms): 204 s on 8 vCPUs (AMD EPYC 9755).", "the phases, bands and saddle relaxed again in LDA, in our DFT code, with steps from PET-MAD (96 atoms): 438 s on 8 vCPUs (AMD EPYC 9755).", "LDA single points in our DFT code, with a search for lower electronic states (96 atoms): 216 s on 8 vCPUs (AMD EPYC 9755).", "HSE06 single points in our DFT code, with a search for lower electronic states (96 atoms): 56 s on one H100.", "r²SCAN+rVV10 single points in our DFT code, with a search for lower electronic states and Berry phases (96 atoms): 136 s on 8 vCPUs (AMD EPYC).", "r²SCAN single points in our DFT code, with a search for lower electronic states and Berry phases (96 atoms): 238 s on 8 vCPUs (AMD EPYC 9755).", "PBEsol single points in our DFT code, with a search for lower electronic states and Berry phases (96 atoms): 214 s on 8 vCPUs (AMD EPYC 9755).", "LDA single points in our DFT code, with a search for lower electronic states and Berry phases (96 atoms): 164 s on 8 vCPUs (AMD EPYC 9755)."]}